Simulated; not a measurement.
{"formula": "Ag2CdSiSe3S", "space_group": "Cm", "property": "point defect", "of": {"defect": "S vacancy"}, "method": {"name": "r²SCAN+rVV10 supercell at one k-point, searched from several starting structures in PBEsol, corrected for its size, and set against HSE06's band edges", "program": "VASP 6.6.1, with our DFT code for the band edges and the permittivity, and pydefect 0.10.1 for the correction", "known_error": "Seven anion vacancies' levels were 0.6 eV from measured ones on average; formation energies were 0.5 eV off for Schottky and Frenkel pairs, nearly all in halides, and a like calculation of neutral oxygen vacancies was 0.8 eV off."}, "notes": ["Charges from +2 to −2 were calculated, in a supercell of 48 atoms whose images lie 10.8 Å apart. There, at one mean-value k-point, away from Γ, VASP relaxed 14 defect structures with PBEsol, and then, with r²SCAN+rVV10, the best at each charge that the defect held. A relaxation stops, often at its first step in the second functional, once it is predicted to gain under 4 meV more in the first or 8 meV in the second, and that gain is counted. One that runs out of steps may have up to 50 meV left. The size correction (after Kumagai and Oba) uses a static permittivity of 8.9 to 10.6 by axis.", "The remaining notes are on the crystal's structure and ground state.", "r²SCAN+rVV10 puts Cu's and Ag's filled d levels too high, so such a compound's gap is typically 0.6 to 1.1 eV too narrow, and can close."], "caution": "Some of these results are doubtful; see the notes after them.", "structure": {"cell": {"a": 8.05, "b": 8.149, "c": 7.134, "beta": 123.69}, "sites": [["Ag", "4b", 0, 0.2303, 0], ["Cd", "2a", 0.5122, 0, 0.4839], ["Si", "2a", 1.0114, 0, 0.4836], ["Se", "2a", 0.6703, 0, 0.2408], ["Se", "4b", 0.1157, 0.2221, 0.7178], ["S", "2a", 0.1257, 0, 0.2758]], "relaxed_in": "r²SCAN+rVV10", "starting_structure": "a calculated one from the Open Quantum Materials Database"}, "values": {"host_band_gap_eV": 1.52, "stable_charges": [2, 0, -1], "transition_levels": [{"charges": "+2/0", "above_valence_band_eV": 0.03, "below_conduction_band_eV": 1.49}, {"charges": "0/-1", "above_valence_band_eV": 1.26, "below_conduction_band_eV": 0.25}], "formation_energy_with_fermi_level_at_valence_band_top_eV": {"+2": 1.27, "+1": 1.89, "0": 1.32, "-1": 2.58, "-2": 4.16}, "formation_energy_with_fermi_level_in_mid_gap_eV": 1.32, "growth_for_these_energies": {"favours_the_defect": "most", "chemical_potentials_from_elements_at_0_K_eV": {"S": -0.86}, "in_equilibrium_with": ["the phases into which the crystal would decompose, in its place", "elemental Ag", "solid SiS₂ from the Materials Project", "solid Ag₈SiSe₆ from Alexandria", "solid SiSe₂ (structure by analogy)"]}, "opposite_growth": {"chemical_potentials_from_elements_at_0_K_eV": {"S": -0.31}, "in_equilibrium_with": ["the phases into which the crystal would decompose, in its place", "solid SiS₂ from the Materials Project", "solid Ag₈SiSe₆ from Alexandria", "solid Cd₄SiSe₆ from the Materials Project", "solid AgSe₂ (structure by analogy)", "solid CdSe from the Materials Project"], "adds_to_formation_energy_eV": 0.55}, "unpaired_electrons": {"+2": 0, "0": 0, "-1": 1}, "capture_of_a_carrier": {"charge_before": -1, "captures": "hole", "zero_phonon_line_eV": 1.26, "relaxation_energy_eV": 0.25, "mean_phonon_energy_meV": 20, "huang_rhys_factor": 12.3, "classical_barrier_to_nonradiative_capture_eV": 1.06, "emission_peak_if_radiative_eV": 1.02, "emission_width_at_300_K_eV": 0.27}}, "ground_state": {"method": "r²SCAN+rVV10", "program": "our DFT code", "energy_above_hull_meV_per_atom": 43, "magnetic_order": "none"}, "notes_on_the_results": {"notes": ["Aligned by the mean electrostatic potential, HSE06's valence-band top lies 0.39 eV below r²SCAN+rVV10's, and its conduction-band bottom 0.25 eV above r²SCAN+rVV10's, whose gap is 0.88 eV with the supercell's settings. Unless it is said below, a deep level stays put while those edges move, so its depth changes by that edge's shift.", "The level (+2/0) takes more than one electron at once (negative U), and there the charge +1 lies 0.59 eV higher.", "At a charge of +2, its nearest Si (at first 2.14 Å away) moves about 0.75 Å outwards, its 2 nearest Ag (at first 2.49 Å away) move about 0.8 Å outwards, and its nearest Cd (at first 2.60 Å away) moves about 0.75 Å outwards. At a charge of 0, one Ag atom nearby moves 1.5 Å towards the site, and then has 1 Se at 2.62 Å, 1 Si at 2.64 Å, 1 Ag at 2.70 Å and 1 Cd at 3.02 Å, while one other Ag atom moves 1.5 Å towards the site. At a charge of −1, with one unpaired electron and 52% of the atoms' spin on one Cd, one Si and two Ag, one Ag atom nearby moves 1.4 Å towards the site, and then has 1 Se at 2.63 Å, 1 Si at 2.66 Å, 1 Ag at 2.67 Å and 1 Cd at 2.82 Å, while one other Ag atom moves 1.4 Å towards the site.", "At a charge of −2 it or the atoms near it can rearrange, but the best such structure that was found misses being stable by 0.06 eV where it comes nearest: one Ag atom nearby moves 1.5 Å towards the site, and then has 1 Si at 2.45 Å, 1 Ag at 2.71 Å, 1 Cd at 2.72 Å and 1 Se at 2.74 Å, while one other Ag atom moves 1.1 Å.", "These energies put the crystal 43 meV per atom above its competing phases of other formulas, so it is taken as level with them, which narrows the chemical potentials' range or fixes them.", "At a charge of −1 the defect can capture a hole from the valence-band top, which frees 1.26 eV. The atoms then move, by 5.4 amu^½ Å in mass-weighted distance, and give 0.25 eV to phonons, so the emission peaks at 1.02 eV. Of that relaxation, 0.07 eV is the correction for the cell's size, mostly for the ions' polarisation beyond it. The motion and its forces are only those within the cell. By the forces that set off that motion, the phonons' mean energy is 20 meV, and so the Huang–Rhys factor is 12. That makes the band 0.16 eV wide at half its height in the cold, and 0.27 eV at 300 K. The two states' parabolas cross 1.1 eV up, which is the classical barrier to capture without light. Any error in HSE06's gap passes into these energies. Stiff modes rule the phonons' mean energy, so the Huang–Rhys factor is a lower bound. In our tests in GaN, this method's emission peaks were 0.15 to 0.9 eV too low.", "That near the valence-band top, and at so high a charge, (+2/0) may not lie in the gap at all, given the error of the correction for the cell's size.", "The level (+2/0) lies inside r²SCAN's own valence band, and would leave the gap if it moved with that edge to HSE06's. Only the nearest neighbours are listed, so longer bonds may be left out."]}, "run_times": {"this_property": ["Our DFT code, r²SCAN single point, 2 runs (8 atoms): 14 s (60 k-points) and 16 s (200 k-points) on 4 vCPUs.", "Our DFT code, r²SCAN single point with band energies, 3 runs (8 atoms): from 15 s (128 k-points, bands at 10 k-points) to 46 s (128 k-points, bands at 173 k-points) on 4 vCPUs, summing to 81 s.", "Our DFT code, HSE06 single point with band energies (8 atoms, 75 k-points, bands at 2 k-points): 1.7 min on 16 vCPUs (AMD EPYC).", "Our DFT code, r²SCAN DFPT Γ-point phonons, permittivity and Born charges with their ground state (8 atoms, 128 k-points, 432-point k-mesh for the density and further k-points of its own for the field's response): 2.0 min on 16 vCPUs (AMD EPYC).", "pydefect, finite-size charge corrections, 16 runs: 2 to 3 s each on 4 vCPUs (AMD EPYC), summing to 38 s.", "Its runs, timed or not, include those on the perfect crystal, and any on an element, but not those behind its hull of competing phases."]}}